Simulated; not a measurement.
{"formula": "C7H7CoNO6", "space_group": "C2/c", "property": "lattice thermal conductivity", "of": {"temperature_K": 600}, "method": {"name": "the phonons' Boltzmann equation with three-phonon, four-phonon and isotope scattering but none by spins, and wave-like tunnelling between branches, on forces from r²SCAN+rVV10", "program": "The DFT code, phono3py 4.13 and FourPhonon 1.3, with our own scripts for the force constants", "known_error": "In our tests near 300 K, some in PBEsol, crystals that were too anharmonic for this method or had imaginary modes came out at 0.3 to 4 times the measured value."}, "notes": ["The forces are those of the antiferromagnetic state that was calculated, at 0 K. Heat that the spins carry is left out, and so is their scattering of phonons. That scattering would lower the lattice's part, above all where the spins are disordered. In our test at 300 K, MnF₂, MnO and MnTe, and NiO and Fe₂O₃ with a U, came out at 0.7 to 1.4 times their measured conductivities, but Cr₂O₃ at 3.4 times.", "An element's sites are numbered in the order in which the structure lists them.", "Wavevectors q are in the reciprocal axes of the conventional cell.", "The remaining notes are on the crystal's structure and ground state.", "Without a U, the gap in r²SCAN+rVV10 of a compound with moments on an open d shell can be several times too narrow.", "r²SCAN+rVV10 can choose the wrong magnetic order, or give one to a crystal that really has none."], "caution": "Some of these results are doubtful; see the notes after them.", "structure": {"cell": {"a": 9.773, "b": 11.949, "c": 7.216, "beta": 105.64}, "sites": [["N", "4e", 0, 0.1544, 0.25], ["H", "4e", 0, 0.8301, 0.25], ["H", "8f", 0.0656, 0.3966, 0.6109], ["H", "8f", 0.1132, 0.2718, 0.5975], ["H", "8f", 0.2029, 0.1454, 0.2187], ["Co", "4e", 0, 0.3354, 0.25], ["C", "4e", 0, 0.9208, 0.25], ["C", "8f", 0.1141, 0.0966, 0.2357], ["C", "8f", 0.1201, 0.0198, 0.7401], ["C", "8f", 0.2459, 0.4224, 0.2643], ["O", "8f", 0.0358, 0.3252, 0.5451], ["O", "8f", 0.1306, 0.4764, 0.2215], ["O", "8f", 0.253, 0.1796, 0.6908]], "relaxed_in": "r²SCAN+rVV10", "starting_structure": "a measured one from the Crystallography Open Database"}, "values": {"conductivity_W_per_m_K": null}, "ground_state": {"method": "r²SCAN+rVV10", "program": "dft", "energy_above_hull_meV_per_atom": 146, "magnetic_order": "antiferromagnetic"}, "notes_on_the_results": {"notes": ["The conductivity isn't settled, since the calculation gives its phonons a mean width of 25.4% of their frequencies, counting none as over 100%, which is too wide for the method, whose limit is 8%. That width may be the method's error, since the crystal has stiff bonds, with phonons up to 3466 cm⁻¹, and where such bonds swing, as in a molecular ion, this method can overstate four-phonon scattering. Without four-phonon scattering, whose calculated rates are unsure once they are so high, the mean width would be 6.1%. The fitted force constants give no imaginary phonon.", "Much of the heat would pass by tunnelling between modes, which this method overestimates in a crystal of weakly bound layers, chains or molecules. The solution itself came to 1.59 W/(m K), as a mean over directions. That and the figures below may be far off, and count as no values. In our tests, crystals that were too anharmonic mostly came out at 0.4 to 0.9 times their measured conductivities, but CuI at 4 times. The force constants were fitted to the forces in 70 randomly displaced supercells, with Born charges found by perturbation theory with PBEsol+U, on the crystal as relaxed in that, with a U of 3.32 eV on Co.", "By direction, the solution came to 1.87 W/(m K) along a, 2.22 along b and 0.66 along c, and its principal values are 0.64, 1.90 and 2.22. The lowest lies 7° from c. The lowest isn't settled, since much of it is tunnelling between modes, which this method overestimates across weakly bound layers or chains.", "The heat capacity is 3.02 MJ/(m³ K). In displacements as large as classical thermal motion's, the cubic forces are 19% of the harmonic ones. The strongest bonds set that figure, which says little of a loosely held atom. Over all the modes, most of which carry little heat, the phonons' widths are on average 25.4% of their frequencies, and would be 6.1% without four-phonon scattering. Four-phonon collisions make 44% of the scattering of those that carry the heat.", "Half of the heat is carried by phonons below 46 cm⁻¹, and nine tenths below 354, in a spectrum that reaches 3466 and whose widest gap runs from 1677 to 3187. Half is carried by free paths of over 1.7 nm, in modes that hold 0.57% of the heat capacity. Half is carried by phonons that are faster than 2.2 km/s, and half by those that live longer than 0.72 ps. These medians follow whichever modes still carry the heat, so more scattering can raise them.", "By frequency, in steps of 50 cm⁻¹ from zero, the shares of the heat are 53, 20, 5, 5, 4, 1, 1 and 6%, with 5% above 400. By branch, counted from the lowest at each wavevector, the first 6 carry 26, 27, 10, 4, 2 and 2%, and the other 126 together 30%.", "These are the 8 modes with the largest shares of the heat on this mesh of 90 wavevectors, each with its number of equivalent wavevectors, its frequency, speed and lifetime, and their joint share: branch 2 at q = (0, 0, 1/5), ×2, 22 cm⁻¹, 2.2 km/s, 9.4 ps, 8.3%; branch 3 at q = (0, 0, 1/5), ×2, 33 cm⁻¹, 3.4 km/s, 3.2 ps, 6.6%; branch 2 at q = (0, 1/3, 1/5), ×4, 34 cm⁻¹, 2.5 km/s, 3.0 ps, 6.2%; branch 1 at q = (0, 1/3, 0), ×2, 21 cm⁻¹, 2.5 km/s, 4.9 ps, 5.5%; branch 1 at q = (0, 0, 1/5), ×2, 14 cm⁻¹, 1.6 km/s, 12 ps, 5.3%; branch 2 at q = (0, 1/3, 0), ×2, 25 cm⁻¹, 2.5 km/s, 2.2 ps, 2.5%; branch 2 at q = (1/3, 0, 0), ×2, 41 cm⁻¹, 3.5 km/s, 0.89 ps, 2.4%; branch 1 at q = (1/3, 0, −1/5), ×2, 24 cm⁻¹, 2.0 km/s, 2.8 ps, 2.4%. The modes nearest Γ also stand for the longer waves that the mesh misses, so their shares, and those of the lowest frequencies, depend on the mesh. The four-phonon rates are sampled at random, so the lifetime and share of a mode that is scattered mostly that way can be far off.", "It would be 20% higher without four-phonon scattering, the same with one isotope of each element, and the same by relaxation times. Tunnelling between modes gives 87% of it, or 1.4 W/(m K), which is left out of the shares of the heat above. Our own correction for the longest sound waves, which phono3py's mesh samples poorly, gives 3% of the conductivity. In grains of 100 nm, whose walls scatter every phonon, it is 1.57 W/(m K), or 99% as much. That includes 1.4 W/(m K) of tunnelling, which was calculated again with the walls' scattering added to the modes' widths. Of the heat in those grains, tunnelling aside, half is carried below 51 cm⁻¹ and nine tenths below 362, and the lowest three branches carry 60%. Tunnelling isn't calculated again for the mean values without four-phonon scattering and with one isotope of each element, but is held at 1.4 W/(m K).", "By the fitted force constants, the lowest optical mode at Γ is 52 cm⁻¹, moving the atoms mostly along a, with 33% of its kinetic energy on C (11% on C2), 30% on O (16% on O2) and 28% on Co; and the lowest mode of the waves that double the cell, at q = (0, 0, 1/2), is 36 cm⁻¹, moving the atoms mostly along a, with 35% of its kinetic energy on O (14% on O2 and 12% on O3), 34% on C and 23% on Co. Under 40 cm⁻¹ the fit can be off by tens of cm⁻¹, and can hide a weak instability. A mode can be low because its atoms are heavy, so these shares needn't show which atom is held most loosely.", "At 600 K its phonons are strongly damped. Heat then also shifts their frequencies, which is left out, and can change the value by a third or more. The widths and the four-phonon share may be too high, and the conductivity too low, since the crystal has stiff bonds, with phonons up to 3466 cm⁻¹, and where such bonds swing, as in a molecular ion, this method can overstate four-phonon scattering. Hydrogen's zero-point motion is large, and its effect on the force constants is left out. In our test, r²SCAN gave LiH 1.5 times its measured conductivity, and NaH 3 times a pressed pellet's.", "A separate calculation of its harmonic spectrum, by frozen waves, found no imaginary mode at its own wavevectors."]}, "run_times": {"this_property": ["Drawing of randomly displaced supercells: 10 s on 4 vCPUs (AMD EPYC).", "r²SCAN+rVV10 single point, 74 runs (spin-polarised): from 15 s (132 atoms, 6 k-points) to 3.7 min (220 atoms, 9 k-points) on 16 vCPUs, summing to 1.7 h.", "PBEsol+U single point, 2 runs (44 atoms, 24 k-points, spin-polarised): 16 to 24 s each on 16 vCPUs (Intel Xeon).", "PBEsol+U search for the lowest filling of the orbitals (44 atoms, 8 k-points, spin-polarised, light settings): 41 s on 4 vCPUs (Intel Xeon).", "PBEsol+U relaxation, 3 runs (44 atoms, spin-polarised): from 15 s (3×3×3 k-mesh, 2 steps) to 70 s (96 k-points, 2 steps) on 16 vCPUs, summing to 1.8 min.", "PBEsol+U single point with band energies, 3 runs (44 atoms, 96 k-points, spin-polarised): from 52 s (bands at 20 k-points) to 2.2 min (bands at 75 k-points) on 16 vCPUs (Intel Xeon), summing to 4.8 min.", "PBEsol+U DFPT permittivity and Born charges with their ground state (44 atoms, 45 k-points, further k-points of its own for the field's response, spin-polarised): 2.4 min on 16 vCPUs (AMD EPYC).", "phono3py and FourPhonon, phonon Boltzmann transport with three-phonon scattering and randomly sampled four-phonon processes, after a fit of force constants to given forces (44 atoms, 90 three-phonon q-points): 18 min on 16 vCPUs (AMD EPYC).", "Together these used 34 vCPU-hours."]}}